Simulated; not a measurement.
{"formula": "TlGeIO6", "space_group": "P312", "property": "effective masses", "method": {"name": "r²SCAN without spin–orbit coupling or phonons, as the bare bands' conductivity masses, averaged over each edge's carriers at 300 K", "program": "The DFT code and BoltzTraP2 26.3.1", "known_error": "In our tests against HSE06 with spin–orbit coupling, r²SCAN's mean masses were 8% off for the electrons of 12 semiconductors and 13% off for the holes of nine, which were mostly too light."}, "notes": ["A carrier's mass is the harmonic mean over directions.", "The distance to the next band is the least at one k-point, among the states within 0.1 eV of the edge.", "Spin–orbit coupling on its heavy atoms can change the masses markedly.", "Coordinates of k are in the reciprocal axes of the conventional cell.", "The remaining notes are on the crystal's structure and ground state.", "The gap in r²SCAN is typically 20 to 30% too narrow, by our tests."], "values": {"electron_mass_mₑ": 0.48, "electron_masses_by_direction_mₑ": {"in the ab plane": 0.51, "along c": 0.42}, "electron_density_of_states_mass_mₑ": 0.46, "effective_density_of_conduction_states_at_300_K_per_cm3": 7.8e+18, "conduction_bottom_at": "A", "distance_to_the_next_conduction_band_eV": 3.37, "hole_mass_mₑ": 0.84, "hole_masses_by_direction_mₑ": {"in the ab plane": 1.4, "along c": 0.47}, "hole_density_of_states_mass_mₑ": 1.5, "effective_density_of_valence_states_at_300_K_per_cm3": 4.5e+19, "valence_top_at": "near k = (0.67, −0.33, 0.21)", "distance_to_the_next_valence_band_eV": 1.06}, "structure": {"cell": {"a": 5.038, "c": 6.366}, "sites": [["Tl", "1a", 0, 0, 0], ["Ge", "1d", "1/3", "2/3", 0.5], ["I", "1f", "2/3", "1/3", 0.5], ["O", "6l", 0.3827, 0.0018, 0.6678]], "relaxed_in": "r²SCAN", "starting_structure": "a calculated one, made by putting other elements into a structure from the Materials Project or the Crystallography Open Database and relaxing it with the learned potential PET-OMat"}, "ground_state": {"method": "r²SCAN", "program": "dft", "energy_above_hull_meV_per_atom": 55, "magnetic_order": "none"}, "run_times": {"this_property": ["r²SCAN single point with band energies, 3 runs (9 atoms, 81 k-points): from 12 s (bands at 1 k-point) to 38 s (bands at 163 k-points) on 4 vCPUs (Intel Xeon), summing to 70 s.", "r²SCAN single point with band energies, 3 runs (9 atoms, 81 k-points): from 11 s (bands at 204 k-points) to 18 s (bands at 320 k-points) on 16 vCPUs (Intel Xeon), summing to 42 s.", "BoltzTraP2, band interpolation and Boltzmann transport (9 atoms, 2 bands, 382 irreducible k-points): 5 s on 4 vCPUs (AMD EPYC).", "Together these used 16 vCPU-minutes."]}}